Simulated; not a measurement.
{"series": "Quadrupole couplings: oxygen vacancies in amorphous Ga–Zn oxide (Ga:Zn = 1:5)", "what_changes": "the site", "about": "These values are gathered from the members' own records, and the series may have further members that aren't given here. A pair of members is compared in the methods that have both. The methods disagree on it if two put it in opposite orders, each by more than any stated margin, and it's otherwise too close to tell if one is within that margin. Signs are counted likewise. A percentage is null where the mean size is within the margin. Agreement between methods doesn't show that they're right.", "quantities": [{"quantity": "the size of ¹⁷O's C_Q at the most changed O within 4 Å at charge +2, in MHz", "methods_and_checks": ["Plane-wave PAW DFT in VASP 6.6.1, with the potentials In_d, Ga_d_GW, Zn, O and H, at 450 eV, in a periodic amorphous cell of about 72 metal atoms, made self-consistent at the one k-point (¼, ¼, ¼). Each run begins with a rough one in PBEsol, which in a charged cell gives a BRMIX warning, as it starts from neutral atoms. Every run is a single point at a structure that r²SCAN relaxed in our DFT code, in a cell that a learned potential had quenched. A defect's structure is a minimum from a search about one site. It needn't be the lowest there, nor its charge the stable one. The cell has one defect for about 100 O, and a uniform background cancels any charge. Its O are matched to the perfect film's by the least movement, which also names any vacant site, and a distance from the defect is from the nearest of that site and its H. r²SCAN and LAK are meta-GGAs, and HSE06 is a screened hybrid. A quadrupole coupling, as NMR sees it, is C_Q = eQV_zz/h, where V_zz is the largest principal value in size of the electric field gradient at the nucleus, with the atoms at rest and no spin. η is that tensor's asymmetry, from 0 to 1, and near 1 the sign of C_Q means little. Q is 2.85783 for ²H, −25.58 for ¹⁷O, 772 for ¹¹⁵In, 107 for ⁷¹Ga and 122 for ⁶⁷Zn, in mb (Pyykkö, Mol. The cores are frozen, so their polarisation is left out. The atoms described are any H, any hydroxyl's O, the nearest metal to any H on metal and, where electrons are trapped, the nearby metal or pair of metals whose spheres gain most s electrons in r²SCAN. Beside an H, those must also match the metals that hold the electrons in our DFT code. If that leaves no O or no metal, the most changed one is added, which is that within 4 Å whose 1s level the defect moves most, up or down. In, Ga and Zn count as bonded to O within 2.65, 2.35 and 2.5 Å, and to H within 2.45, 2.2 and 2.25, and H to O within 1.3. Against PySCF's r²SCAN with all electrons in 11 small molecules, the gradients at In, Ga and Zn were on average 10 to 12% too small with the usual potentials, and 2 to 4% with semicore ones, which free the next s and p shells. With either they were about 4% too small at O, and 3% too large at H. In four cells of amorphous InGaZnO₄, semicore potentials raised In's by 10%, Ga's by 9% and Zn's by 4%. No value here is corrected for that. In five defects' cells with the usual potentials, a cutoff of 600 eV or four k-points moved an element's in r²SCAN by under 1% on average. No larger cell was tried, and no second code has repeated a film. Against seven measured couplings of Zn, Ga and O in crystalline oxides and hydroxides, r²SCAN's median miss was 20%, which misses our bar of 15%, LAK's 20% and HSE06's 18%. r²SCAN's were 20 to 26% too small at three Ga, 43% at the one Zn, and up to 17% too large at three O. With semicore potentials, which we tried afterwards, its median miss was 18%. We found none at In or H, or in a film."], "members": [{"member": "cell 1, site 107, O 128 (Zn4)", "LAK": 1.54, "HSE06": 1.68}, {"member": "cell 1, site 130, O 87 (GaZn2)", "note": "Its form leaves a lasting rearrangement of the film.", "r²SCAN": 4.96, "LAK": 4.62, "HSE06": 5.15}, {"member": "cell 1, site 76, O 87 (GaZn3)", "note": "Its form leaves a lasting rearrangement of the film.", "r²SCAN": 2.6, "LAK": 2.44, "HSE06": 2.69}, {"member": "cell 1, site 86, O 102 (Zn4)", "note": "Its form lies over another that a wider search found at its site.", "r²SCAN": 2.2, "LAK": 2.08, "HSE06": 2.26}, {"member": "cell 1, site 86, from a later search, O 83 (Zn4)", "note": "Its form leaves a lasting rearrangement of the film.", "r²SCAN": 0.85, "LAK": 0.76, "HSE06": 0.9}, {"member": "cell 2, site 108, O 117 (Zn3)", "r²SCAN": 3.6, "LAK": 3.23, "HSE06": 3.74}, {"member": "cell 2, site 142, O 143 (GaZn3)", "note": "Its form lies over another that a wider search found at its site.", "r²SCAN": 2.34, "LAK": 2.32, "HSE06": 2.34}, {"member": "cell 2, site 72, O 100 (GaZn2)", "LAK": 4.89, "HSE06": 5.2}, {"member": "cell 2, site 83, O 73 (GaZn3)", "note": "Its form leaves a lasting rearrangement of the film.", "r²SCAN": 3.7, "LAK": 3.37, "HSE06": 3.88}, {"member": "cell 3, site 119, O 94 (Zn3)", "r²SCAN": 3.66, "LAK": 3.45, "HSE06": 3.78}, {"note": "Its form lies over another that a wider search found at its site."}, {"member": "cell 3, site 84, O 91 (GaZn3)", "note": "Its form leaves a lasting rearrangement of the film.", "r²SCAN": 1.49, "LAK": 1.27, "HSE06": 1.58}, {"note": "Its form lies over another that a wider search found at its site."}, {"member": "cell 4, site 130, O 131 (GaZn2)", "r²SCAN": 4.67, "LAK": 4.43, "HSE06": 4.79}, {"r²SCAN": 3.16, "LAK": 3.03, "HSE06": 3.3}, {"member": "cell 4, site 143, O 99 (Zn4)", "r²SCAN": 3.41, "LAK": 3.22, "HSE06": 3.49}, {"member": "cell 4, site 96, O 78 (Ga2Zn)", "r²SCAN": 5.29, "LAK": 4.91, "HSE06": 5.52}, {"note": "Its form leaves a lasting rearrangement of the film.", "LAK": 2.94}, {"member": "cell 5, site 117, O 109 (GaZn3)", "note": "Its form leaves a lasting rearrangement of the film.", "r²SCAN": 2.8, "LAK": 2.6, "HSE06": 2.91}, {"member": "cell 5, site 128, O 97 (GaZn3)", "note": "Its form leaves a lasting rearrangement of the film.", "r²SCAN": 2.72, "LAK": 2.59, "HSE06": 2.8}, {"member": "cell 5, site 81, O 100 (GaZn3)", "note": "Its form leaves a lasting rearrangement of the film.", "r²SCAN": 3.65, "LAK": 3.46, "HSE06": 3.77}, {"member": "cell 6, site 100, O 99 (GaZn2)", "note": "Its form leaves a lasting rearrangement of the film.", "r²SCAN": 5.46, "LAK": 5.18, "HSE06": 5.62}, {"r²SCAN": 1.2, "LAK": 1.16, "HSE06": 1.24}, {"member": "cell 6, site 72, O 148 (GaZn3)", "r²SCAN": 3.05, "LAK": 2.91, "HSE06": 3.1}, {"member": "cell 6, site 91, O 89 (Zn3)", "r²SCAN": 3.23, "LAK": 2.85, "HSE06": 3.41}, {"note": "Its form leaves a lasting rearrangement of the film.", "r²SCAN": 3.19, "LAK": 3.04, "HSE06": 3.27}, {"r²SCAN": 2.09, "LAK": 2.06, "HSE06": 2.14}, {"member": "cell 7, site 131, O 82 (GaZn3)", "note": "Its form leaves a lasting rearrangement of the film.", "r²SCAN": 4.82, "LAK": 4.65, "HSE06": 4.93}, {"member": "cell 7, site 147, O 147 (GaZn3)", "r²SCAN": 3.03, "LAK": 2.87, "HSE06": 3.12}]}, {"quantity": "the size of ¹⁷O's C_Q at the most changed O within 4 Å at charge 0, in MHz", "methods_and_checks": ["Plane-wave PAW DFT in VASP 6.6.1, with the potentials In_d, Ga_d_GW, Zn, O and H, at 450 eV, in a periodic amorphous cell of about 72 metal atoms, made self-consistent at the one k-point (¼, ¼, ¼). Each run begins with a rough one in PBEsol, which in a charged cell gives a BRMIX warning, as it starts from neutral atoms. Every run is a single point at a structure that r²SCAN relaxed in our DFT code, in a cell that a learned potential had quenched. A defect's structure is a minimum from a search about one site. It needn't be the lowest there, nor its charge the stable one. The cell has one defect for about 100 O, and a uniform background cancels any charge. Its O are matched to the perfect film's by the least movement, which also names any vacant site, and a distance from the defect is from the nearest of that site and its H. r²SCAN and LAK are meta-GGAs, and HSE06 is a screened hybrid. A quadrupole coupling, as NMR sees it, is C_Q = eQV_zz/h, where V_zz is the largest principal value in size of the electric field gradient at the nucleus, with the atoms at rest and no spin. η is that tensor's asymmetry, from 0 to 1, and near 1 the sign of C_Q means little. Q is 2.85783 for ²H, −25.58 for ¹⁷O, 772 for ¹¹⁵In, 107 for ⁷¹Ga and 122 for ⁶⁷Zn, in mb (Pyykkö, Mol. The cores are frozen, so their polarisation is left out. The atoms described are any H, any hydroxyl's O, the nearest metal to any H on metal and, where electrons are trapped, the nearby metal or pair of metals whose spheres gain most s electrons in r²SCAN. Beside an H, those must also match the metals that hold the electrons in our DFT code. If that leaves no O or no metal, the most changed one is added, which is that within 4 Å whose 1s level the defect moves most, up or down. In, Ga and Zn count as bonded to O within 2.65, 2.35 and 2.5 Å, and to H within 2.45, 2.2 and 2.25, and H to O within 1.3. Against PySCF's r²SCAN with all electrons in 11 small molecules, the gradients at In, Ga and Zn were on average 10 to 12% too small with the usual potentials, and 2 to 4% with semicore ones, which free the next s and p shells. With either they were about 4% too small at O, and 3% too large at H. In four cells of amorphous InGaZnO₄, semicore potentials raised In's by 10%, Ga's by 9% and Zn's by 4%. No value here is corrected for that. In five defects' cells with the usual potentials, a cutoff of 600 eV or four k-points moved an element's in r²SCAN by under 1% on average. No larger cell was tried, and no second code has repeated a film. Against seven measured couplings of Zn, Ga and O in crystalline oxides and hydroxides, r²SCAN's median miss was 20%, which misses our bar of 15%, LAK's 20% and HSE06's 18%. r²SCAN's were 20 to 26% too small at three Ga, 43% at the one Zn, and up to 17% too large at three O. With semicore potentials, which we tried afterwards, its median miss was 18%. We found none at In or H, or in a film."], "members": [{"member": "cell 1, site 107, O 148 (Zn4)", "r²SCAN": 2.91, "LAK": 2.8, "HSE06": 2.93}, {"member": "cell 1, site 130, O 87 (GaZn2)", "r²SCAN": 3.62, "LAK": 3.41, "HSE06": 3.79}, {"member": "cell 1, site 76, O 144 (Zn3)", "r²SCAN": 4.55, "LAK": 4.13, "HSE06": 4.74}, {"member": "cell 1, site 86, O 118 (GaZn3)", "r²SCAN": 3.55, "LAK": 3.26, "HSE06": 3.73}, {"r²SCAN": 2.12, "LAK": 2.08, "HSE06": 2.15}, {"member": "cell 2, site 142, O 143 (GaZn3)", "r²SCAN": 3.61, "HSE06": 3.7}, {"member": "cell 2, site 72, O 86 (GaZn2)", "r²SCAN": 3.89, "LAK": 3.59, "HSE06": 4.05}, {"member": "cell 2, site 83, O 99 (Zn3)"}, {"member": "cell 3, site 119, O 94 (Zn3)", "r²SCAN": 3.62, "LAK": 3.32, "HSE06": 3.76}, {"LAK": 4.25, "HSE06": 4.58}, {"member": "cell 3, site 84, O 90 (Zn4)", "r²SCAN": 2.68, "LAK": 2.63, "HSE06": 2.69}, {"member": "cell 4, site 130, O 74 (GaZn2)", "r²SCAN": 3.71, "LAK": 3.4, "HSE06": 3.85}, {"r²SCAN": 3.72, "LAK": 3.38, "HSE06": 3.88}, {"r²SCAN": 1.72, "LAK": 1.68, "HSE06": 1.73}, {"member": "cell 4, site 96, O 96 (Zn4)", "r²SCAN": 2.59, "LAK": 2.54, "HSE06": 2.64}, {"note": "Its form leaves a lasting rearrangement of the film."}, {"member": "cell 5, site 117, O 137 (GaZn2)", "r²SCAN": 3.47, "LAK": 3.14, "HSE06": 3.66}, {"member": "cell 5, site 128, O 87 (Zn4)", "r²SCAN": 3.72, "LAK": 3.58, "HSE06": 3.79}, {"member": "cell 5, site 81, O 100 (GaZn3)", "r²SCAN": 3.26, "HSE06": 3.34}, {"member": "cell 6, site 100, O 139 (GaZn3)", "r²SCAN": 3.23, "LAK": 3.04, "HSE06": 3.29}, {"LAK": 1.7, "HSE06": 1.81}, {"member": "cell 6, site 91, O 91 (GaZn3)", "r²SCAN": 3.02, "LAK": 2.88}, {"note": "Its form leaves a lasting rearrangement of the film."}, {"member": "cell 7, site 131, O 132 (Ga3)", "r²SCAN": 4.64, "LAK": 4.34, "HSE06": 4.75}, {"member": "cell 7, site 147, O 142 (Zn4)", "r²SCAN": 2.1, "LAK": 1.99, "HSE06": 2.14}]}, {"quantity": "the size of ⁶⁷Zn's C_Q at a metal with a share of the trapped electrons at charge 0, in MHz", "methods_and_checks": ["Plane-wave PAW DFT in VASP 6.6.1, with the potentials In_d, Ga_d_GW, Zn, O and H, at 450 eV, in a periodic amorphous cell of about 72 metal atoms, made self-consistent at the one k-point (¼, ¼, ¼). Each run begins with a rough one in PBEsol, which in a charged cell gives a BRMIX warning, as it starts from neutral atoms. Every run is a single point at a structure that r²SCAN relaxed in our DFT code, in a cell that a learned potential had quenched. A defect's structure is a minimum from a search about one site. It needn't be the lowest there, nor its charge the stable one. The cell has one defect for about 100 O, and a uniform background cancels any charge. Its O are matched to the perfect film's by the least movement, which also names any vacant site, and a distance from the defect is from the nearest of that site and its H. r²SCAN and LAK are meta-GGAs, and HSE06 is a screened hybrid. A quadrupole coupling, as NMR sees it, is C_Q = eQV_zz/h, where V_zz is the largest principal value in size of the electric field gradient at the nucleus, with the atoms at rest and no spin. η is that tensor's asymmetry, from 0 to 1, and near 1 the sign of C_Q means little. Q is 2.85783 for ²H, −25.58 for ¹⁷O, 772 for ¹¹⁵In, 107 for ⁷¹Ga and 122 for ⁶⁷Zn, in mb (Pyykkö, Mol. The cores are frozen, so their polarisation is left out. The atoms described are any H, any hydroxyl's O, the nearest metal to any H on metal and, where electrons are trapped, the nearby metal or pair of metals whose spheres gain most s electrons in r²SCAN. Beside an H, those must also match the metals that hold the electrons in our DFT code. If that leaves no O or no metal, the most changed one is added, which is that within 4 Å whose 1s level the defect moves most, up or down. In, Ga and Zn count as bonded to O within 2.65, 2.35 and 2.5 Å, and to H within 2.45, 2.2 and 2.25, and H to O within 1.3. Against PySCF's r²SCAN with all electrons in 11 small molecules, the gradients at In, Ga and Zn were on average 10 to 12% too small with the usual potentials, and 2 to 4% with semicore ones, which free the next s and p shells. With either they were about 4% too small at O, and 3% too large at H. In four cells of amorphous InGaZnO₄, semicore potentials raised In's by 10%, Ga's by 9% and Zn's by 4%. No value here is corrected for that. In five defects' cells with the usual potentials, a cutoff of 600 eV or four k-points moved an element's in r²SCAN by under 1% on average. No larger cell was tried, and no second code has repeated a film. Against seven measured couplings of Zn, Ga and O in crystalline oxides and hydroxides, r²SCAN's median miss was 20%, which misses our bar of 15%, LAK's 20% and HSE06's 18%. r²SCAN's were 20 to 26% too small at three Ga, 43% at the one Zn, and up to 17% too large at three O. With semicore potentials, which we tried afterwards, its median miss was 18%. We found none at In or H, or in a film."], "members": [{"member": "cell 1, site 107, Zn 26 (3 O)", "r²SCAN": 21.2, "HSE06": 21.4}, {"member": "cell 1, site 107, Zn 49 (2 O)", "r²SCAN": 35.4, "LAK": 36.5, "HSE06": 36.9}, {"member": "cell 1, site 130, Zn 31 (3 O)", "r²SCAN": 14.0, "LAK": 14.6, "HSE06": 15.0}, {"member": "cell 1, site 130, Zn 41 (3 O)", "r²SCAN": 21.8, "LAK": 22.7, "HSE06": 23.4}, {"member": "cell 1, site 76, Zn 45 (2 O)", "r²SCAN": 39.5, "LAK": 39.8, "HSE06": 41.1}, {"member": "cell 2, site 108, Zn 43 (3 O)", "r²SCAN": 17.0, "HSE06": 17.6}, {"member": "cell 2, site 108, Zn 69 (2 O)", "r²SCAN": 40.0, "LAK": 40.6, "HSE06": 41.2}, {"member": "cell 2, site 142, Zn 29 (3 O)", "HSE06": 19.1}, {"member": "cell 2, site 72, Zn 66 (3 O)", "r²SCAN": 27.5, "LAK": 28.3, "HSE06": 28.6}, {"member": "cell 2, site 83, Zn 32 (3 O)"}, {"r²SCAN": 13.7, "LAK": 14.0, "HSE06": 14.0}, {"r²SCAN": 9.7, "LAK": 10.9}, {"member": "cell 3, site 90, Zn 22 (3 O)"}, {"member": "cell 3, site 90, Zn 45 (3 O)"}, {"member": "cell 4, site 130, Zn 18 (2 O)", "r²SCAN": 47.4, "LAK": 48.2, "HSE06": 48.7}, {"r²SCAN": 35.3, "LAK": 36.0, "HSE06": 36.4}, {"member": "cell 4, site 143, Zn 33 (2 O)", "r²SCAN": 45.9, "LAK": 46.7, "HSE06": 47.2}, {"member": "cell 4, site 143, Zn 53 (3 O)", "r²SCAN": 18.0, "LAK": 18.5}, {"note": "Its form leaves a lasting rearrangement of the film."}, {"note": "Its form leaves a lasting rearrangement of the film."}, {"member": "cell 5, site 117, Zn 19 (3 O)", "r²SCAN": 18.9, "LAK": 19.7, "HSE06": 19.9}, {"member": "cell 5, site 128, Zn 42 (3 O)", "LAK": 19.5, "HSE06": 19.5}, {"member": "cell 6, site 100, Zn 22 (3 O)", "r²SCAN": 14.9, "LAK": 16.0, "HSE06": 16.5}, {"member": "cell 6, site 91, Zn 41 (3 O)", "r²SCAN": 16.9, "LAK": 17.7}, {"member": "cell 6, site 91, Zn 44 (3 O)", "r²SCAN": 21.8, "LAK": 22.6, "HSE06": 23.4}, {"r²SCAN": 23.2, "LAK": 23.4, "HSE06": 23.6}, {"r²SCAN": 14.6, "LAK": 14.9, "HSE06": 15.4}, {"note": "Its form leaves a lasting rearrangement of the film.", "r²SCAN": 16.8, "LAK": 17.6, "HSE06": 17.7}, {"note": "Its form leaves a lasting rearrangement of the film.", "r²SCAN": 9.1, "LAK": 10.0, "HSE06": 10.7}, {"member": "cell 7, site 131, Zn 17 (3 O)", "LAK": 26.2, "HSE06": 26.5}, {"member": "cell 7, site 147, Zn 35 (3 O)", "LAK": 15.6, "HSE06": 15.9}, {"member": "cell 7, site 147, Zn 68 (3 O)", "r²SCAN": 15.7, "LAK": 16.4, "HSE06": 16.6}]}, {"quantity": "the size of ⁶⁷Zn's C_Q at the most changed metal within 4 Å at charge +2, in MHz", "methods_and_checks": ["Plane-wave PAW DFT in VASP 6.6.1, with the potentials In_d, Ga_d_GW, Zn, O and H, at 450 eV, in a periodic amorphous cell of about 72 metal atoms, made self-consistent at the one k-point (¼, ¼, ¼). Each run begins with a rough one in PBEsol, which in a charged cell gives a BRMIX warning, as it starts from neutral atoms. Every run is a single point at a structure that r²SCAN relaxed in our DFT code, in a cell that a learned potential had quenched. A defect's structure is a minimum from a search about one site. It needn't be the lowest there, nor its charge the stable one. The cell has one defect for about 100 O, and a uniform background cancels any charge. Its O are matched to the perfect film's by the least movement, which also names any vacant site, and a distance from the defect is from the nearest of that site and its H. r²SCAN and LAK are meta-GGAs, and HSE06 is a screened hybrid. A quadrupole coupling, as NMR sees it, is C_Q = eQV_zz/h, where V_zz is the largest principal value in size of the electric field gradient at the nucleus, with the atoms at rest and no spin. η is that tensor's asymmetry, from 0 to 1, and near 1 the sign of C_Q means little. Q is 2.85783 for ²H, −25.58 for ¹⁷O, 772 for ¹¹⁵In, 107 for ⁷¹Ga and 122 for ⁶⁷Zn, in mb (Pyykkö, Mol. The cores are frozen, so their polarisation is left out. The atoms described are any H, any hydroxyl's O, the nearest metal to any H on metal and, where electrons are trapped, the nearby metal or pair of metals whose spheres gain most s electrons in r²SCAN. Beside an H, those must also match the metals that hold the electrons in our DFT code. If that leaves no O or no metal, the most changed one is added, which is that within 4 Å whose 1s level the defect moves most, up or down. In, Ga and Zn count as bonded to O within 2.65, 2.35 and 2.5 Å, and to H within 2.45, 2.2 and 2.25, and H to O within 1.3. Against PySCF's r²SCAN with all electrons in 11 small molecules, the gradients at In, Ga and Zn were on average 10 to 12% too small with the usual potentials, and 2 to 4% with semicore ones, which free the next s and p shells. With either they were about 4% too small at O, and 3% too large at H. In four cells of amorphous InGaZnO₄, semicore potentials raised In's by 10%, Ga's by 9% and Zn's by 4%. No value here is corrected for that. In five defects' cells with the usual potentials, a cutoff of 600 eV or four k-points moved an element's in r²SCAN by under 1% on average. No larger cell was tried, and no second code has repeated a film. Against seven measured couplings of Zn, Ga and O in crystalline oxides and hydroxides, r²SCAN's median miss was 20%, which misses our bar of 15%, LAK's 20% and HSE06's 18%. r²SCAN's were 20 to 26% too small at three Ga, 43% at the one Zn, and up to 17% too large at three O. With semicore potentials, which we tried afterwards, its median miss was 18%. We found none at In or H, or in a film."], "members": [{"member": "cell 1, site 107, Zn 51 (3 O)", "r²SCAN": 57.4, "LAK": 58.1, "HSE06": 58.4}, {"member": "cell 1, site 130, Zn 17 (3 O)", "note": "Its form leaves a lasting rearrangement of the film.", "r²SCAN": 51.2, "LAK": 52.2, "HSE06": 51.8}, {"member": "cell 1, site 76, Zn 66 (3 O)", "note": "Its form leaves a lasting rearrangement of the film.", "r²SCAN": 54.3, "LAK": 55.1, "HSE06": 55.3}, {"member": "cell 1, site 86, Zn 62 (3 O)", "note": "Its form lies over another that a wider search found at its site.", "r²SCAN": 50.6, "LAK": 51.2, "HSE06": 51.4}, {"member": "cell 1, site 86, from a later search, Zn 64 (3 O)", "note": "Its form leaves a lasting rearrangement of the film.", "r²SCAN": 47.9, "LAK": 48.5, "HSE06": 49.1}, {"member": "cell 2, site 108, Zn 69 (4 O)", "r²SCAN": 28.4, "LAK": 29.2, "HSE06": 29.0}, {"member": "cell 2, site 142, Zn 36 (3 O)", "note": "Its form lies over another that a wider search found at its site.", "r²SCAN": 52.5, "HSE06": 53.7}, {"member": "cell 2, site 83, Zn 32 (3 O)", "note": "Its form leaves a lasting rearrangement of the film.", "r²SCAN": 49.9, "LAK": 50.8, "HSE06": 50.4}, {"member": "cell 3, site 119, Zn 65 (2 O)", "r²SCAN": 61.0, "LAK": 60.1, "HSE06": 65.6}, {"note": "Its form lies over another that a wider search found at its site."}, {"member": "cell 3, site 84, Zn 65 (3 O)", "note": "Its form leaves a lasting rearrangement of the film.", "r²SCAN": 52.3, "HSE06": 53.1}, {"member": "cell 3, site 90, Zn 22 (3 O)", "note": "Its form lies over another that a wider search found at its site."}, {"member": "cell 4, site 130, Zn 18 (3 O)", "r²SCAN": 51.4, "LAK": 51.6, "HSE06": 53.0}, {"member": "cell 4, site 143, Zn 33 (2 O)", "r²SCAN": 63.3, "LAK": 61.8, "HSE06": 68.4}, {"note": "Its form leaves a lasting rearrangement of the film.", "r²SCAN": 55.2, "LAK": 56.1, "HSE06": 55.6}, {"member": "cell 5, site 117, Zn 39 (4 O)", "note": "Its form leaves a lasting rearrangement of the film.", "r²SCAN": 43.5, "LAK": 44.3, "HSE06": 44.1}, {"member": "cell 5, site 128, Zn 14 (3 O)", "note": "Its form leaves a lasting rearrangement of the film.", "r²SCAN": 50.7, "LAK": 51.8, "HSE06": 51.3}, {"member": "cell 5, site 81, Zn 48 (3 O)", "note": "Its form leaves a lasting rearrangement of the film.", "r²SCAN": 52.8, "LAK": 53.8}, {"member": "cell 6, site 100, Zn 25 (4 O)", "note": "Its form leaves a lasting rearrangement of the film.", "r²SCAN": 31.8, "LAK": 32.1, "HSE06": 33.6}, {"r²SCAN": 48.6, "LAK": 49.3, "HSE06": 49.7}, {"member": "cell 6, site 72, Zn 43 (3 O)", "r²SCAN": 48.9, "LAK": 50.0, "HSE06": 49.6}, {"member": "cell 6, site 91, Zn 60 (4 O)", "r²SCAN": 17.0, "LAK": 17.1, "HSE06": 17.8}, {"note": "Its form leaves a lasting rearrangement of the film.", "LAK": 53.1, "HSE06": 57.6}, {"r²SCAN": 31.9, "LAK": 32.4, "HSE06": 32.3}, {"member": "cell 7, site 147, Zn 68 (3 O)", "r²SCAN": 49.6, "LAK": 50.4, "HSE06": 50.4}]}, {"quantity": "the size of ⁷¹Ga's C_Q at a metal with a share of the trapped electrons at charge 0, in MHz", "methods_and_checks": ["Plane-wave PAW DFT in VASP 6.6.1, with the potentials In_d, Ga_d_GW, Zn, O and H, at 450 eV, in a periodic amorphous cell of about 72 metal atoms, made self-consistent at the one k-point (¼, ¼, ¼). Each run begins with a rough one in PBEsol, which in a charged cell gives a BRMIX warning, as it starts from neutral atoms. Every run is a single point at a structure that r²SCAN relaxed in our DFT code, in a cell that a learned potential had quenched. A defect's structure is a minimum from a search about one site. It needn't be the lowest there, nor its charge the stable one. The cell has one defect for about 100 O, and a uniform background cancels any charge. Its O are matched to the perfect film's by the least movement, which also names any vacant site, and a distance from the defect is from the nearest of that site and its H. r²SCAN and LAK are meta-GGAs, and HSE06 is a screened hybrid. A quadrupole coupling, as NMR sees it, is C_Q = eQV_zz/h, where V_zz is the largest principal value in size of the electric field gradient at the nucleus, with the atoms at rest and no spin. η is that tensor's asymmetry, from 0 to 1, and near 1 the sign of C_Q means little. Q is 2.85783 for ²H, −25.58 for ¹⁷O, 772 for ¹¹⁵In, 107 for ⁷¹Ga and 122 for ⁶⁷Zn, in mb (Pyykkö, Mol. The cores are frozen, so their polarisation is left out. The atoms described are any H, any hydroxyl's O, the nearest metal to any H on metal and, where electrons are trapped, the nearby metal or pair of metals whose spheres gain most s electrons in r²SCAN. Beside an H, those must also match the metals that hold the electrons in our DFT code. If that leaves no O or no metal, the most changed one is added, which is that within 4 Å whose 1s level the defect moves most, up or down. In, Ga and Zn count as bonded to O within 2.65, 2.35 and 2.5 Å, and to H within 2.45, 2.2 and 2.25, and H to O within 1.3. Against PySCF's r²SCAN with all electrons in 11 small molecules, the gradients at In, Ga and Zn were on average 10 to 12% too small with the usual potentials, and 2 to 4% with semicore ones, which free the next s and p shells. With either they were about 4% too small at O, and 3% too large at H. In four cells of amorphous InGaZnO₄, semicore potentials raised In's by 10%, Ga's by 9% and Zn's by 4%. No value here is corrected for that. In five defects' cells with the usual potentials, a cutoff of 600 eV or four k-points moved an element's in r²SCAN by under 1% on average. No larger cell was tried, and no second code has repeated a film. Against seven measured couplings of Zn, Ga and O in crystalline oxides and hydroxides, r²SCAN's median miss was 20%, which misses our bar of 15%, LAK's 20% and HSE06's 18%. r²SCAN's were 20 to 26% too small at three Ga, 43% at the one Zn, and up to 17% too large at three O. With semicore potentials, which we tried afterwards, its median miss was 18%. We found none at In or H, or in a film."], "members": [{"member": "cell 1, site 86, Ga 0 (3 O)", "r²SCAN": 9.1, "LAK": 9.8, "HSE06": 9.4}, {"member": "cell 1, site 86, Ga 8 (3 O)", "r²SCAN": 15.6, "LAK": 16.3, "HSE06": 16.5}, {"member": "cell 2, site 72, Ga 0 (3 O)", "r²SCAN": 15.4, "LAK": 15.4, "HSE06": 16.1}, {"member": "cell 2, site 83, Ga 3 (3 O)", "r²SCAN": 17.5, "HSE06": 19.2}, {"member": "cell 3, site 119, Ga 6 (3 O)", "LAK": 21.9, "HSE06": 22.3}, {"member": "cell 3, site 84, Ga 4 (3 O)", "r²SCAN": 13.6, "LAK": 14.6, "HSE06": 14.3}, {"member": "cell 3, site 84, Ga 9 (3 O)", "r²SCAN": 16.8, "LAK": 17.7, "HSE06": 17.5}, {"member": "cell 4, site 130, Ga 6 (3 O)", "r²SCAN": 22.7, "LAK": 23.7, "HSE06": 23.9}, {"r²SCAN": 17.8, "LAK": 18.5}, {"member": "cell 4, site 96, Ga 5 (3 O)", "r²SCAN": 13.4, "LAK": 14.7}, {"member": "cell 4, site 96, Ga 9 (3 O)", "HSE06": 12.1}, {"member": "cell 5, site 81, Ga 3 (3 O)", "r²SCAN": 15.7, "LAK": 17.1, "HSE06": 16.7}, {"member": "cell 6, site 100, Ga 3 (3 O)", "LAK": 14.6, "HSE06": 14.5}, {"r²SCAN": 16.8, "LAK": 18.4}, {"member": "cell 6, site 72, Ga 4 (3 O)", "r²SCAN": 29.9, "LAK": 30.7, "HSE06": 31.2}, {"member": "cell 6, site 72, Ga 8 (3 O)", "LAK": 23.3, "HSE06": 23.2}, {"member": "cell 7, site 131, Ga 6 (3 O)", "r²SCAN": 27.5, "LAK": 28.6, "HSE06": 28.8}]}, {"quantity": "the size of ⁷¹Ga's C_Q at the most changed metal within 4 Å at charge +2, in MHz", "methods_and_checks": ["Plane-wave PAW DFT in VASP 6.6.1, with the potentials In_d, Ga_d_GW, Zn, O and H, at 450 eV, in a periodic amorphous cell of about 72 metal atoms, made self-consistent at the one k-point (¼, ¼, ¼). Each run begins with a rough one in PBEsol, which in a charged cell gives a BRMIX warning, as it starts from neutral atoms. Every run is a single point at a structure that r²SCAN relaxed in our DFT code, in a cell that a learned potential had quenched. A defect's structure is a minimum from a search about one site. It needn't be the lowest there, nor its charge the stable one. The cell has one defect for about 100 O, and a uniform background cancels any charge. Its O are matched to the perfect film's by the least movement, which also names any vacant site, and a distance from the defect is from the nearest of that site and its H. r²SCAN and LAK are meta-GGAs, and HSE06 is a screened hybrid. A quadrupole coupling, as NMR sees it, is C_Q = eQV_zz/h, where V_zz is the largest principal value in size of the electric field gradient at the nucleus, with the atoms at rest and no spin. η is that tensor's asymmetry, from 0 to 1, and near 1 the sign of C_Q means little. Q is 2.85783 for ²H, −25.58 for ¹⁷O, 772 for ¹¹⁵In, 107 for ⁷¹Ga and 122 for ⁶⁷Zn, in mb (Pyykkö, Mol. The cores are frozen, so their polarisation is left out. The atoms described are any H, any hydroxyl's O, the nearest metal to any H on metal and, where electrons are trapped, the nearby metal or pair of metals whose spheres gain most s electrons in r²SCAN. Beside an H, those must also match the metals that hold the electrons in our DFT code. If that leaves no O or no metal, the most changed one is added, which is that within 4 Å whose 1s level the defect moves most, up or down. In, Ga and Zn count as bonded to O within 2.65, 2.35 and 2.5 Å, and to H within 2.45, 2.2 and 2.25, and H to O within 1.3. Against PySCF's r²SCAN with all electrons in 11 small molecules, the gradients at In, Ga and Zn were on average 10 to 12% too small with the usual potentials, and 2 to 4% with semicore ones, which free the next s and p shells. With either they were about 4% too small at O, and 3% too large at H. In four cells of amorphous InGaZnO₄, semicore potentials raised In's by 10%, Ga's by 9% and Zn's by 4%. No value here is corrected for that. In five defects' cells with the usual potentials, a cutoff of 600 eV or four k-points moved an element's in r²SCAN by under 1% on average. No larger cell was tried, and no second code has repeated a film. Against seven measured couplings of Zn, Ga and O in crystalline oxides and hydroxides, r²SCAN's median miss was 20%, which misses our bar of 15%, LAK's 20% and HSE06's 18%. r²SCAN's were 20 to 26% too small at three Ga, 43% at the one Zn, and up to 17% too large at three O. With semicore potentials, which we tried afterwards, its median miss was 18%. We found none at In or H, or in a film."], "members": [{"member": "cell 2, site 72, Ga 0 (3 O)", "r²SCAN": 62.4, "LAK": 62.4, "HSE06": 65.2}, {"r²SCAN": 23.7, "LAK": 23.6, "HSE06": 24.6}, {"member": "cell 4, site 96, Ga 9 (3 O)", "r²SCAN": 64.9, "LAK": 64.8, "HSE06": 67.5}, {"member": "cell 7, site 131, Ga 11 (3 O)", "note": "Its form leaves a lasting rearrangement of the film.", "LAK": 60.9, "HSE06": 63.4}]}]}